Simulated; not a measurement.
{"formula": "LaZrTa3O11", "space_group": "C2", "property": "band gap under pressure", "method": {"name": "r²SCAN, from cells of slightly less and more volume with the shape and atoms relaxed, at 0 K", "program": "dft", "known_error": "In our tests of r²SCAN on nine mostly stiff crystals without moments, the gap's dE/d ln V was on average 1.0 eV from the measured one and its dE/dP 7 meV per GPa, though a soft crystal's error per GPa can be many times that."}, "notes": ["The slopes leave out spin–orbit coupling, which can change them.", "The remaining notes are on the crystal's structure and ground state.", "In a wide-gap oxide of Ti, V, Nb, Ta, Mo or W, the gap in r²SCAN is typically 0 to 15% below the measured edge of absorption, by our tests.", "With spin–orbit coupling a gap in r²SCAN is usually too narrow, so it needn't be nearer the real one than the gap without."], "caution": "Some of these results are doubtful; see the notes after them.", "values": {"gap_slope_with_pressure_meV_per_GPa": null, "gap_slope_with_log_volume_eV": null, "least_direct_gap_slope_with_log_volume_eV": null, "hydrostatic_bulk_modulus_GPa": null}, "structure": {"cell": {"a": 6.297, "b": 10.872, "c": 12.506, "beta": 90.22}, "sites": [["La", "2a", 0, 0, 0], ["La", "2b", 0, 0.3341, 0.5], ["Zr", "4c", 0.1778, 0.8473, 0.2485], ["Ta", "2a", 0, 0.3339, 0], ["Ta", "2b", 0, 0.9961, 0.5], ["Ta", "4c", 0.138, 0.1689, 0.2518], ["Ta", "4c", 0.1794, 0.4888, 0.2495], ["O", "4c", 0.0045, 0.0032, 0.7915], ["O", "4c", 0.0012, 0.3347, 0.2916], ["O", "4c", 0.0893, 0.1978, 0.0955], ["O", "4c", 0.0938, 0.1378, 0.4056], ["O", "4c", 0.1235, 0.5476, 0.7494], ["O", "4c", 0.1391, 0.7929, 0.7515], ["O", "4c", 0.1514, 0.4532, 0.0955], ["O", "4c", 0.1582, 0.8821, 0.4134], ["O", "4c", 0.2409, 0.8549, 0.085], ["O", "4c", 0.2459, 0.4813, 0.4047], ["O", "4c", 0.2513, 0.6623, 0.2512]], "relaxed_in": "r²SCAN", "starting_structure": "a calculated one from the Materials Project"}, "ground_state": {"method": "r²SCAN", "program": "dft", "energy_above_hull_meV_per_atom": 0, "band_gap_eV": 3.86, "band_gap_with_spin_orbit_eV": 3.75, "magnetic_order": "none"}, "notes_on_the_results": {"notes": ["Under pressure the cell's shape doesn't follow smoothly, so the numbers that follow may be far off, and don't count as results. With 2% less and more volume (steps of 0.02 in ln V), and the shape and atoms relaxed, the pressure changes by +3.58 and −3.30 GPa, which is a bulk modulus of 172 GPa. Each 1% of volume changes a by 0.36%, b by 0.42% and c by 0.22%, and the angles too. The r²SCAN gap changes by +67 meV when squeezed and by −54 meV when stretched. Those make no single slope. The squeezed side alone gives a dE/d ln V of −3.36 eV and the stretched side −2.70, and neither counts as a result. The least direct gap changes by +85 meV when squeezed and by −61 meV when stretched. Those make no single slope. The squeezed side alone gives a dE/d ln V of −4.25 eV and the stretched side −3.06, and neither counts as a result."]}, "run_times": {"this_property": ["r²SCAN relaxation in a fixed cell, 9 runs (32 atoms, 108 k-points): from 58 s (4 steps) to 1.7 min (7 steps) on 16 vCPUs (AMD EPYC), summing to 12 min.", "r²SCAN single point with band energies, 3 runs (32 atoms, 24 k-points): from 20 s (bands at 32 k-points) to 21 s (bands at 38 k-points) on 16 vCPUs (AMD EPYC), summing to 61 s.", "Together these used 3.4 vCPU-hours."]}}